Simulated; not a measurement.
{"formula": "V5Mo4Rh", "space_group": "P4/mmm", "property": "plasma frequency and Fermi velocity", "method": {"name": "r²SCAN", "program": "The DFT code and BoltzTraP2 26.3.1", "known_error": "In our tests on 28 metals, its plasma frequencies missed the measured ones by 13% in the median and were mostly too high, most of all in the magnets Fe and FeSn, at 1.7 and 2.6 times the measured."}, "notes": ["BoltzTraP2 interpolated the bands from 2384 irreducible k-points. The sums over the Fermi surface are at 300 K, without spin–orbit coupling. The plasma frequency is Drude's, unscreened. All electrons are taken to have one mean free path λ, which isn't calculated. Correlations that make electrons heavier are left out."], "structure": {"cell": {"a": 3.051, "c": 15.228}, "sites": [["V", "1a", 0, 0, 0], ["V", "2g", 0, 0, 0.2017], ["V", "2g", 0, 0, 0.3979], ["Mo", "2h", 0.5, 0.5, 0.1003], ["Mo", "2h", 0.5, 0.5, 0.3026], ["Rh", "1d", 0.5, 0.5, 0.5]], "relaxed_in": "r²SCAN", "starting_structure": "a calculated one from the Alexandria database"}, "values": {"plasma_frequency_eV": 4.31, "rms_fermi_velocity_1e5_m_per_s": 3.94, "resistivity_times_mean_free_path_1e-16_ohm_m2": 11.8, "lowest_plasma_frequency_eV": 3.33, "highest_plasma_frequency_eV": 4.72, "resistivity_times_mean_free_path_along_best_axis_1e-16_ohm_m2": 9.98, "resistivity_times_mean_free_path_along_worst_axis_1e-16_ohm_m2": 18.9}, "ground_state": {"method": "r²SCAN", "program": "dft", "energy_above_hull_meV_per_atom": 40, "magnetic_order": "none"}, "notes_on_the_results": {"notes": ["The plasma frequency is 4.72 eV in the ab plane and 3.33 along c, with a root mean square of 4.31. On their own k-mesh, these sums have 0.65 states per eV and atom at the Fermi level.", "The resistivity times λ is 9.98 × 10⁻¹⁶ Ω m² in the ab plane and 18.9 along c, with a harmonic mean of 11.8."]}, "run_times": {"this_property": ["r²SCAN single point with band energies (10 atoms, 324 k-points, bands at 63 k-points): 20 s on 4 vCPUs (AMD EPYC).", "r²SCAN single point with band energies, 9 runs (10 atoms, 324 k-points): from 11 s (bands at 144 k-points) to 22 s (bands at 1,192 k-points) on 16 vCPUs, summing to 2.6 min.", "BoltzTraP2, band interpolation and Boltzmann transport, 5 runs (10 atoms, 12 bands): from 5 s (63 irreducible k-points) to 48 s (2,384 irreducible k-points) on 4 vCPUs (AMD EPYC), summing to 75 s.", "Together these used 48 vCPU-minutes."]}}